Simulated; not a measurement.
{"formula": "Nb2MnSi3", "space_group": "P6_3/mmc", "property": "magnetic ground state among collinear orders", "method": {"name": "r²SCAN", "program": "dft", "known_error": "On metals of V to Ni other than oxides and halides in our tests, it told rightly whether a magnet has a net moment or is an antiferromagnet in 82 of 96, made strong magnets' net moments 14% too large on average, and gave moments to 13 of 22 that have no magnetic order. Its competing phases and elements may have used any of our builds. Put on one zero, their energies agreed within 0.13 meV per atom in nine of ten, but about one magnetic run in fifty ended in another state."}, "notes": ["The moments are spins alone, and a site's is that within a sphere whose radius is about 0.4 of its atom's shortest bond.", "Moments that are too large can reverse the polarisation's sign, as they do in iron.", "In our tests r²SCAN made most magnetic metals' net moments too large, a few by over half. A weak moment can be several times too large, and even a large one may not be real."], "caution": "Some of these results are doubtful; see the notes after them.", "structure": {"cell": {"a": 4.943, "c": 7.592}, "sites": [["Nb", "4f", "1/3", "2/3", 0.0686], ["Mn", "2a", 0, 0, 0], ["Si", "6h", 0.8322, 0.6644, 0.25]], "relaxed_in": "r²SCAN", "starting_structure": "a calculated one from the Open Quantum Materials Database"}, "values": {"magnetic_order": "ferromagnetic", "kind_of_order_is_decided_in_this_method": true, "net_moment_μB_per_formula_unit": 1.11, "magnetisation_T": 0.16, "site_moments_μB": {"Mn": 1.23}, "spin_polarisation_at_fermi_level_percent": -15, "list_of_orders": [{"order": "parallel spins", "energy_meV_per_magnetic_atom": 0}, {"order": "spins opposed in half of the Mn–Mn pairs at 3.80 Å and none at 4.94 Å", "energy_meV_per_magnetic_atom": 8.0}, {"order": "spins opposed in all of the Mn–Mn pairs at 3.80 Å and none at 4.94 Å", "energy_meV_per_magnetic_atom": 24}, {"order": "spins opposed in all of the Mn–Mn pairs at 3.80 Å and 2/3 at 4.94 Å", "energy_meV_per_magnetic_atom": 29}]}, "ground_state": {"method": "r²SCAN", "program": "dft", "energy_above_hull_meV_per_atom": 58}, "notes_on_the_results": {"notes": ["By their coarse meshes of k-points, the list's energies can be several meV off.", "The polarisation is averaged over about 0.1 eV, and is negative since it favours the minority spin.", "This is the lowest state found from 12 collinear starts. The list's distances and energies, per Mn, are from rougher runs with fewer k-points, on the structure relaxed from parallel spins. With the two compared states relaxed and with the full k-points, the best other state lies 6.8 meV per Mn higher. The best other state turns over less often than the simplest orders do, as with two layers up and two down, or unevenly, as with one spin in four. Against parallel spins, the lowest of the simplest lies at +22 meV per Mn with the full k-points. The list leaves out further states, from +38 up."]}}